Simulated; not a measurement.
{"formula": "Y4Ga5Ge2", "space_group": "P2/m", "property": "orbital make-up of the electronic states", "method": {"name": "r²SCAN, with Löwdin's projections of the states", "program": "our DFT code", "known_error": "In our tests on 61 crystals, our DFT code and VASP agreed within 0.05 eV on a centre and 1 point on a share nine times in ten, but another choice of orbitals often changes a share by 10 to 60% of itself, and typically moves a centre by 0.1 eV, or by 0.3 for an early metal's d and 0.7 for a metal's p."}, "notes": ["Our DFT code projects the states on free atoms' orbitals, made orthogonal by Löwdin's method, and our own script averages over energy, so counts and shares are approximate.", "A shell's centre is the mean energy of the middle 80% of its filled states, over all its element's atoms, and its marks are the means around their 10% and 90% points. Its count includes its share of the bonds, so a formally empty shell has one too.", "Energies are from the Fermi level, and states are counted down to −17 eV. A shell may have gaps between its marks, so its centre is a mean and needn't be a level. Weight in a distant band can pull a mark far out, and the centre too.", "Densities of states are of both spins, and are converged to about 5%, except beside narrow peaks and in dips. Those at the Fermi level are averaged over about 0.1 eV, so beside a steep edge they take in its tail.", "The rest of the states lies in shells that aren't named, such as most elements' outer s, or in no orbital, as between the atoms. Most metals' empty p shells aren't projected on, so their neighbours' counts and shares take in part of that weight.", "The d shell of Y is wide enough to take in part of the neighbours' states, so its weight in the filled states and at the Fermi level can be too high."], "structure": {"cell": {"a": 6.951, "b": 4.267, "c": 7.964, "beta": 90.55}, "sites": [["Y", "2m", 0.2539, 0, 0.6106], ["Y", "2m", 0.2765, 0, 0.1336], ["Ga", "1b", 0, 0.5, 0], ["Ga", "2n", 0.0492, 0.5, 0.3404], ["Ga", "2n", 0.3699, 0.5, 0.882], ["Ge", "2n", 0.4134, 0.5, 0.3665]], "relaxed_in": "r²SCAN", "starting_structure": "a calculated one from the Alexandria database"}, "values": {"filled_shells": {"Y 4d": {"electrons_per_atom": 2.1, "centre_eV": -2.07, "lower_mark_eV": -7.0, "upper_mark_eV": -0.3}, "Ga 4s": {"electrons_per_atom": 1.1, "centre_eV": -6.21, "lower_mark_eV": -9.1, "upper_mark_eV": -1.9}, "Ga 4p": {"electrons_per_atom": 2.2, "centre_eV": -2.63, "lower_mark_eV": -7.3, "upper_mark_eV": -0.6}, "Ge 4s": {"electrons_per_atom": 1.2, "centre_eV": -9.24, "lower_mark_eV": -11.1, "upper_mark_eV": -4.2}, "Ge 4p": {"electrons_per_atom": 2.9, "centre_eV": -3.39, "lower_mark_eV": -7.5, "upper_mark_eV": -1.2}}, "states_at_the_fermi_level_per_eV_per_atom": 0.45, "mean_states_per_eV_per_atom_in_ranges_from_the_fermi_level": {"−1.5 to 0 eV": 0.58, "−0.3 to 0 eV": 0.49, "0 to 0.3 eV": 0.41, "0 to 1.5 eV": 0.33}, "shares_at_the_fermi_level_percent": {"Y 4d": 55, "Ga 4p": 30, "Ge 4p": 7, "Ga 4s": 5, "Ge 4s": 1, "the rest": 3}, "states_at_the_fermi_level_per_eV_per_atom_of_its_element": {"Y 4d": 0.68, "Ga 4s": 0.051, "Ga 4p": 0.29, "Ge 4s": 0.015, "Ge 4p": 0.17}}, "ground_state": {"method": "r²SCAN", "program": "our DFT code", "energy_above_hull_meV_per_atom": 91, "magnetic_order": "none"}, "notes_on_the_results": {"notes": ["Within 1.5 eV of the Fermi level the density of states, per eV and atom and averaged over about 0.1 eV, is highest (0.70) at −1.10 eV. Within 1.5 eV of the Fermi level it is lowest (0.21) at +0.80 eV."]}, "run_times": {"this_property": ["Our DFT code, r²SCAN single point with density of states (11 atoms, 200 k-points, 1,350-point k-mesh for the density of states): 42 s on 16 vCPUs (AMD EPYC)."]}}